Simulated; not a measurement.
{"formula": "LiSmGe", "space_group": "P-62m", "property": "surface energy and work function", "of": {"face": "(1 1 -2 1)", "terminations": ["2 Ge, with 2 Sm at 0.22 Å beneath it as cut", "Li, with Ge at 0.10 Å beneath it as cut"]}, "method": {"name": "r²SCAN on a slab", "program": "our DFT code", "known_error": "In our r²SCAN tests, work functions were 0.2 eV too low on average and up to 0.7 (37 faces of 16 crystals), and five elements' mean surface energies within 21% of measurement; compounds' are untested."}, "notes": ["The surface stress is rough: in our test on one face of a metal, it went from 0.8 to 1.9 N/m with the mesh and the thickness.", "The cut breaks 12.8 Li–Sm (3.31 to 3.39 Å), 10.0 Sm–Ge (3.03 to 3.05 Å), 7.1 Li–Ge (2.73 to 2.84 Å), 5.7 Sm–Sm (3.74 Å) and 2.9 Li–Li (2.90 Å) bonds per nm², for the two new faces together.", "The slab's two sides differ, so its energy and stress are their means, and any pair of numbers is in the order of the terminations.", "The slab is bare and stoichiometric. A learned potential (PET-OMat) chose its cut and starting positions, from which r²SCAN relaxed it, with its middle held. A reconstruction may have been missed, and no other thickness was tried.", "The remaining notes are on the crystal's structure and ground state.", "Sm is calculated as trivalent, with its 4f electrons held in the core, so their moment and levels are left out. Its PAW file is pslibrary's, regenerated with an added f projector that was set by agreement with VASP."], "caution": "The crystal's structure or ground state is in some doubt; see the notes after the results.", "values": {"mean_surface_energy_J_per_m2": 1.09, "work_function_eV": [3.65, 3.08], "mean_tensile_surface_stress_averaged_over_directions_N_per_m": 0.2, "outer_atoms_move_out_from_slab_middle_A": [{"Ge": -0.09}, {"Li": -0.04}]}, "structure": {"cell": {"a": 7.214, "c": 4.303}, "sites": [["Li", "3f", 0.2325, 0, 0], ["Sm", "3g", 0.5806, 0, 0.5], ["Ge", "1b", 0, 0, 0.5], ["Ge", "2c", "1/3", "2/3", 0]], "relaxed_in": "r²SCAN", "starting_structure": "a calculated one from the Materials Project", "slab": {"atoms": 36, "thickness_A": 11.1, "surface_cell": {"a": 8.4, "b": 8.4, "gamma": 96.1}}}, "ground_state": {"method": "r²SCAN", "program": "our DFT code", "energy_above_hull_meV_per_atom": 0, "magnetic_order_without_4f_moments": "none"}, "notes_on_the_results": {"notes": ["The slab has a gap of 0.19 eV, at whose middle the Fermi level is taken.", "Another cut of this face gives 1.09 J/m², as the mean of its two sides.", "The remaining notes are on the crystal's structure and ground state.", "The ground state's bands, in r²SCAN, touch or overlap only slightly, and that functional can close a real gap."]}, "run_times": {"this_property": ["The learned potential PET-OMat, first guess at the structure, which DFT may not use (9 atoms): 6 s on 4 vCPUs (Intel Xeon).", "The learned potential PET-OMat, screening and relaxations of candidate slabs, 3 runs (at most 112 atoms): from 21 s (1 face) to 2.6 min (11 faces) on 16 vCPUs, summing to 3.7 min.", "Our DFT code, r²SCAN relaxation in a fixed cell, 6 runs (cell with vacuum): from 21 s (27 atoms, 25 k-points, 5 steps) to 15 min (72 atoms, 15 k-points, 21 steps) on 16 vCPUs (AMD EPYC), summing to 19 min.", "Our DFT code, r²SCAN single point, 7 runs: from 48 s (27 atoms, 104 k-points, cell with vacuum) to 3.9 min (72 atoms, 28 k-points, cell with vacuum) on 16 vCPUs (AMD EPYC), summing to 11 min.", "Our DFT code, r²SCAN single point, 3 runs (9 atoms): from 28 s (1,024 k-points) to 86 s (1,176 k-points) on 4 vCPUs (AMD EPYC), summing to 3.2 min.", "Our DFT code, r²SCAN single point with band energies, 2 runs (cell with vacuum): 66 s (36 atoms, 49 k-points, bands at 13 k-points) and 6.5 min (72 atoms, 28 k-points, bands at 17 k-points) on 16 vCPUs (AMD EPYC).", "Together these used 11 vCPU-hours.", "These runs were for 6 cuts of its faces together."]}}